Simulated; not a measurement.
{"formula": "SrCo12B6", "space_group": "R-3m", "property": "magnetic ground state among collinear orders", "method": {"name": "r²SCAN", "program": "dft", "known_error": "On metals of V to Ni other than oxides and halides in our tests, it told rightly whether a magnet has a net moment or is an antiferromagnet in 82 of 96, made strong magnets' net moments 14% too large on average, and gave moments to 13 of 22 that have no magnetic order. Its competing phases and elements may have used any of our builds. Put on one zero, their energies agreed within 0.13 meV per atom in nine of ten, but about one magnetic run in fifty ended in another state."}, "notes": ["The moments are spins alone, and a site's is that within a sphere whose radius is about 0.4 of its atom's shortest bond.", "A label such as Co1 counts that element's sites, in the structure's order.", "Moments that are too large can reverse the polarisation's sign, as they do in iron.", "r²SCAN puts the magnetic metals Cr, Fe and Co too low in energy beside many of their compounds, so one that has been made can seem unstable, most of all where that element is among its competing phases.", "In our tests r²SCAN made most magnetic metals' net moments too large, a few by over half. A weak moment can be several times too large, and even a large one may not be real."], "caution": "Some of these results are doubtful; see the notes after them.", "structure": {"cell": {"a": 9.418, "c": 7.434}, "sites": [["Sr", "3a", 0, 0, 0], ["Co", "18g", 0.3669, 0, 0.5], ["Co", "18h", 0.0924, 0.9076, 0.3722], ["B", "18h", 0.1471, 0.8529, 0.6234]], "relaxed_in": "r²SCAN", "starting_structure": "a calculated one from the Alexandria database"}, "values": {"magnetic_order": "ferromagnetic", "kind_of_order_is_decided_in_this_method": true, "net_moment_μB_per_formula_unit": 10.26, "magnetisation_T": 0.63, "site_moments_μB": {"Sr": -0.04, "Co1": 0.55, "Co2": 1.37, "B": -0.08}, "spin_polarisation_at_fermi_level_percent": -13, "list_of_orders": [{"order": "parallel spins", "energy_meV_per_magnetic_atom": 0}, {"order": "spins opposed in none of the Co2–Co2 pairs at 2.43 Å, 1/6 of the Co1–Co2 pairs at 2.49 Å and 1/6 of the Co2–Co2 pairs at 2.49 Å", "energy_meV_per_magnetic_atom": 5.9}, {"order": "spins opposed in none of the Co2–Co2 pairs at 2.43 Å, all of the Co1–Co2 pairs at 2.49 Å and all of the Co2–Co2 pairs at 2.49 Å", "energy_meV_per_magnetic_atom": 41}, {"order": "spins opposed in all of the Co2–Co2 pairs at 2.43 Å and none at 2.49 Å (1.4 μB on only half of the Co)", "energy_meV_per_magnetic_atom": 51}]}, "ground_state": {"method": "r²SCAN", "program": "dft", "energy_above_hull_meV_per_atom": 22}, "notes_on_the_results": {"notes": ["By their coarse meshes of k-points, the list's energies can be several meV off.", "The polarisation is averaged over about 0.1 eV, and is negative since it favours the minority spin.", "This is the lowest state found from 11 collinear starts. The list's distances and energies, per Co, are from rougher runs with fewer k-points, on the structure relaxed from parallel spins. With the two compared states relaxed and with the full k-points, the best other state lies 4.5 meV per Co higher. The best other state turns over less often than the simplest orders do, as with two layers up and two down, or unevenly, as with one spin in four. Against parallel spins, the lowest of the simplest lies at +40 meV per Co with the full k-points. The list leaves out further states, from +45 up."]}}